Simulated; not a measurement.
{"formula": "TiGeO4", "space_group": "Cmmm", "property": "point defect", "of": {"defect": "V on Ti's site"}, "method": {"name": "r²SCAN supercell at one k-point, searched from several starting structures in PBEsol, relaxed in VASP, given its energies by single points in our DFT code, corrected for its size, and set against HSE06's band edges", "program": "VASP 6.6.1 for the supercells' structures, with our DFT code for their energies, our DFT code for the band edges and the permittivity, and pydefect 0.10.1 for the correction", "known_error": "Twenty-nine levels of Ti to Cu, nearly all in tetrahedral semiconductors, were 0.2 eV from measured ones on average, but both in gaps of over 3.5 eV were 0.8 too high; formation energies were 0.5 eV off for Schottky and Frenkel pairs, nearly all in halides, and a like calculation of neutral oxygen vacancies was 0.8 eV off. All those tests but the oxygen vacancies' had VASP's energies for the supercells, and not our DFT code's. The cells weren't relaxed again in our DFT code, which would usually change the energies only slightly. A capture's relaxation and emission peak are more sensitive to that."}, "notes": ["Charges from +1 to −1 were calculated, in a supercell of 78 atoms whose images lie 9.5 Å apart. There, at one mean-value k-point, away from Γ, VASP relaxed 14 defect structures with PBEsol, and then, with r²SCAN, the best at each charge that the defect held. A relaxation stops, often at its first step in the second functional, once it is predicted to gain under 4 meV more in the first or 8 meV in the second, and that gain is counted. One that runs out of steps may have up to 50 meV left. The size correction (after Kumagai and Oba) uses a static permittivity of 23 to 109 by axis.", "Where V has a partly filled d or f shell, its levels are less sure, since r²SCAN misplaces such a shell.", "Only the nearest neighbours are listed, so longer bonds may be left out. In such a compound of Ti, HSE06's gap may be too wide as well as too narrow, and the levels' depths err with it. The edges' error also passes into the formation energies of charged states, and of those with a shallow or localised carrier.", "The remaining notes are on the crystal's structure and ground state.", "The gap in r²SCAN is typically 20 to 30% too narrow, by our tests."], "structure": {"cell": {"a": 6.384, "b": 6.42, "c": 2.894}, "sites": [["Ti", "2a", 0, 0, 0], ["Ge", "2c", 0.5, 0, 0.5], ["O", "4h", 0.2002, 0, 0.5], ["O", "4i", 0, 0.3098, 0]], "relaxed_in": "r²SCAN", "starting_structure": "a calculated one, made by putting other elements into a structure from the Materials Project or the Crystallography Open Database and relaxing it with the learned potential PET-OMat"}, "values": {"host_band_gap_eV": 2.9, "stable_charges": [1, 0, -1], "transition_levels": [{"charges": "+1/0", "above_valence_band_eV": 1.75, "below_conduction_band_eV": 1.14}, {"charges": "0/-1", "above_valence_band_eV": 2.4, "below_conduction_band_eV": 0.5}], "formation_energy_with_fermi_level_at_valence_band_top_eV": {"+1": -1.78, "0": -0.03, "-1": 2.37}, "formation_energy_with_fermi_level_in_mid_gap_eV": -0.33, "growth_for_these_energies": {"favours_the_defect": "most", "chemical_potentials_from_elements_at_0_K_eV": {"V": -3.98, "Ti": -6.08}, "in_equilibrium_with": ["the phases into which the crystal would decompose, in its place", "solid TiO₂ from the Materials Project", "solid V₉O₁₇", "solid V₆O₁₃ from the Materials Project"]}, "unpaired_electrons": {"+1": 0, "0": 1, "-1": 2}, "capture_of_a_carrier": {"charge_before": 0, "captures": "hole", "zero_phonon_line_eV": 1.75, "relaxation_energy_eV": 0.86, "mean_phonon_energy_meV": 77, "huang_rhys_factor": 11.2, "classical_barrier_to_nonradiative_capture_eV": 0.23, "emission_peak_if_radiative_eV": 0.89, "emission_width_at_300_K_eV": 0.64}}, "ground_state": {"method": "r²SCAN", "program": "our DFT code", "energy_above_hull_meV_per_atom": 15, "magnetic_order": "none"}, "notes_on_the_results": {"notes": ["Aligned by the mean electrostatic potential, HSE06's valence-band top lies 0.77 eV below r²SCAN's, and its conduction-band bottom 0.44 eV above r²SCAN's, whose gap is 1.68 eV with the supercell's settings. Unless it is said below, a deep level stays put while those edges move, so its depth changes by that edge's shift.", "The formation energies and levels are from single points in our DFT code with r²SCAN, at the same k-point, on the structures that VASP relaxed: the perfect cell's and the defect's at charges of +1, 0 and −1. The elements' energies are our DFT code's too, as the chemical potentials are. The structures, the spins, the orbitals that decide which states count and the relaxation that follows a capture are VASP's. So are r²SCAN's own gap and band edges above.", "At a charge of +1, it has 6 O at 1.85 to 1.95 Å, where Ti had 6 O at 1.93 to 1.99 Å. At a charge of 0, with one unpaired electron and 84% of the atoms' spin on one V, it has 6 O at 1.93 Å, where Ti had 6 O at 1.93 to 1.99 Å. At a charge of −1, with two unpaired electrons and 85% of the atoms' spin on one V, it has 6 O at 1.98 Å, where Ti had 6 O at 1.93 to 1.99 Å.", "These energies put the crystal 15 meV per atom above its competing phases of other formulas, which is within the functional's error, so it is taken as level with them, which narrows the chemical potentials' range or fixes them.", "At a charge of 0 the defect can capture a hole from the valence-band top, which frees 1.75 eV. The atoms then move, by 1.1 amu^½ Å in mass-weighted distance, and give 0.86 eV to phonons, so the emission peaks at 0.89 eV. Of that relaxation, 0.35 eV is the correction for the cell's size, mostly for the ions' polarisation beyond it. The motion and its forces are only those within the cell. By the forces that set off that motion, the phonons' mean energy is 77 meV, and so the Huang–Rhys factor is 11. That makes the band 0.61 eV wide at half its height in the cold, and 0.64 eV at 300 K. The two states' parabolas cross 0.23 eV up, which is the classical barrier to capture without light. Any error in HSE06's gap passes into these energies. Stiff modes rule the phonons' mean energy, so the Huang–Rhys factor is a lower bound. This isn't the light of a transition within V's own d or f shells, which wasn't calculated. In our tests in GaN, this method's emission peaks were 0.15 to 0.9 eV too low.", "O₂ is taken as no richer than at 1000 K and 1 bar, and all else is at 0 K. With the Fermi level less than 1.78 eV above the valence-band top, or less than 0.53 eV below the conduction-band bottom, its energy is below zero, so it would form until it had pushed the Fermi level back. When neutral it costs about nothing, so it mixes freely with the host."]}, "run_times": {"this_property": ["Our DFT code, r²SCAN single point, 5 runs: from 5 s (6 atoms, 144 k-points) to 69 s (78 atoms, 1 k-point) on 4 vCPUs (Intel Xeon), summing to 3.0 min.", "Our DFT code, HSE06 single point with band energies (6 atoms, 200 k-points, bands at 1 k-point): 20 s on 16 vCPUs (Intel Xeon).", "Our DFT code, r²SCAN single point with band energies (6 atoms, 432 k-points, bands at 4 k-points): 5 s on 4 vCPUs (AMD EPYC 9R45).", "Our DFT code, r²SCAN DFPT Γ-point phonons, permittivity and Born charges with their ground state (6 atoms, 252 k-points, further k-points of its own for the field's response): 43 s on 4 vCPUs (Intel Xeon 6975P-C).", "Our DFT code, r²SCAN DFPT Γ-point phonons with their ground state (6 atoms, 1,000 k-points): 91 s on 4 vCPUs (Intel Xeon Platinum 8488C).", "pydefect, finite-size charge corrections, 15 runs: 2 to 4 s each on 4 vCPUs, summing to 42 s.", "Its runs, timed or not, include those on the perfect crystal, and any on an element, but not those behind its hull of competing phases."]}}